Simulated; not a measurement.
{"formula": "Na2Ca2IrO6", "space_group": "C2/m", "property": "altermagnetism and spin splitting", "method": {"name": "r²SCAN", "program": "dft", "known_error": "Its classing of a given order agreed with a second analysis for all 137 antiferromagnets in our tests, so it is as sure as the calculated order and structure."}, "notes": ["The values leave out spin–orbit coupling.", "The remaining notes are on the crystal's structure and ground state.", "With spin–orbit coupling a gap in r²SCAN is usually too narrow, so it needn't be nearer the real one than the gap without.", "The magnetic orders were compared without spin–orbit coupling, which is strong on Ir, and can change which is lowest.", "r²SCAN can choose the wrong magnetic order, or give one to a crystal that really has none."], "caution": "The crystal's structure or ground state is in some doubt; see the notes after the results.", "structure": {"cell": {"a": 5.774, "b": 9.678, "c": 5.774, "beta": 106.97}, "sites": [["Na", "4g", 0, 0.1561, 0], ["Ca", "4h", 0, 0.3377, 0.5], ["Ir", "2c", 0, 0, 0.5], ["O", "4i", 0.2162, 0, 0.2978], ["O", "8j", 0.1973, 0.1461, 0.6973]], "relaxed_in": "r²SCAN", "starting_structure": "a calculated one from the Alexandria database"}, "values": {"is_altermagnet": false, "largest_spin_moment_within_a_sphere_μB": 1.2}, "ground_state": {"method": "r²SCAN", "program": "dft", "energy_above_hull_meV_per_atom": 55, "magnetic_order": "antiferromagnetic"}, "notes_on_the_results": {"notes": ["In the calculated order, spins are opposed in all of the Ir–Ir pairs at 5.63 Å and in half at 5.77 Å. The real crystal's pattern can be another.", "It isn't an altermagnet, since a translation takes one spin's atoms to the other's, which makes the two spins' bands the same at every k-point. None of the orders that were searched is one.", "The remaining notes are on the crystal's structure and ground state.", "Without a U, the gap in r²SCAN of a compound with moments on an open d shell can be several times too narrow."]}}